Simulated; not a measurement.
{"formula": "CuCr2O4H", "space_group": "P-6m2", "property": "Bader charges", "method": {"name": "r²SCAN+U (U = 1 eV on Cr), with Bader's analysis of the density", "program": "our DFT code", "known_error": "In our tests on over 100 crystals, our DFT code's and VASP's mean charges of an element differed by 0.01 e in the median, and by about 0.3 e at most, in perchlorates, where our DFT code's match a calculation with all the electrons."}, "notes": ["A Bader charge is not an oxidation state: in a salt it's usually smaller, and in an alloy it also counts how the atoms share the space.", "Our own script averages the atoms' charges, and gives any maximum of the density on a bond between two like atoms of a non-metal or metalloid to those atoms.", "The remaining notes are on the crystal's structure and ground state.", "r²SCAN binds monovalent Cu in oxides too weakly against divalent Cu and the metal, by about 0.1 eV for each Cu atom in our test against measurement. So it makes Cu₂O unstable against CuO and Cu, though the real one is stable.", "In our tests on oxides, the gap in r²SCAN with a U missed measured ones by 0.5 eV on average, and was about as often too wide as too narrow.", "r²SCAN+U can choose the wrong magnetic order, or give one to a crystal that really has none."], "caution": "The crystal's structure or ground state is in some doubt; see the notes after the results.", "values": {"mean_charges_e": {"Cu": 0.6, "Cr": 1.86, "O": -1.24, "H": 0.65}, "mean_basin_volumes_Å3": {"Cu": 14.2, "Cr": 7.7, "O": 11.7, "H": 1.2}}, "structure": {"cell": {"a": 2.979, "c": 10.104}, "sites": [["Cu", "1a", 0, 0, 0], ["Cr", "2h", "1/3", "2/3", 0.2817], ["O", "2g", 0, 0, 0.1817], ["O", "2i", "2/3", "1/3", 0.3812], ["H", "1f", "2/3", "1/3", 0.5]], "relaxed_in": "r²SCAN+U (U = 1 eV on Cr)", "starting_structure": "a calculated one from the Open Quantum Materials Database"}, "ground_state": {"method": "r²SCAN+U", "program": "our DFT code", "energy_above_hull_meV_per_atom": 8, "magnetic_order": "antiferromagnetic"}, "notes_on_the_results": {"notes": ["The remaining notes are on the crystal's structure and ground state.", "In its magnetic order, a distortion strains the crystal by up to 0.5% and shifts atoms by up to 0.01 Å, which is averaged out in the structure that is given."]}, "run_times": {"this_property": ["Our DFT code, r²SCAN+U single point with Bader charges (16 atoms, 384 k-points, spin-polarised): 55 s on 16 vCPUs (Intel Xeon)."]}}